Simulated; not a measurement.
{"formula": "CaMg14Sb", "space_group": "Amm2", "property": "relaxed structure and formation energy", "method": {"name": "r²SCAN", "program": "dft", "known_error": "On alloys and other crystals with few anions or none in our tests, it missed measured formation enthalpies by 0.05 eV per atom and volumes by 1.5% on average. Its competing phases and elements may have used any of our builds. Put on one zero, their energies agreed within 0.13 meV per atom in nine of ten, but about one magnetic run in fifty ended in another state."}, "notes": ["A learned potential took the relaxation's first steps, and DFT finished it. No distortion of lower symmetry was looked for, except any that an order of spins or orbitals brings, so the crystal may be unstable against one.", "The values with spin–orbit coupling rest on a further run, with no atom moved. All the others leave it out.", "The hull is built from a list of measured and predicted phases of these elements, in the same method. Most of those were relaxed by a learned potential and then loosely by DFT, which in a few left the potential's cell as it was.", "The states at the Fermi level are averaged over about 0.1 eV.", "A label such as Mg1 counts that element's sites, in the structure's order.", "The formation energy is relative to fcc Ca, hcp Mg and rhombohedral Sb.", "The relaxed crystal is itself among the listed phases, one from the Materials Project."], "caution": "Some of these results are doubtful; see the notes after them.", "structure": {"cell": {"a": 10.486, "b": 6.32, "c": 11.353}, "sites": [["Ca", "2a", 0, 0, 0], ["Mg", "2b", 0.5, 0, 0.0015], ["Mg", "2b", 0.5, 0, 0.4988], ["Mg", "4c", 0.2448, 0, 0.3377], ["Mg", "4c", 0.2591, 0, 0.8355], ["Mg", "4d", 0, 0.2452, 0.75], ["Mg", "4e", 0.5, 0.2466, 0.252], ["Mg", "8f", 0.2602, 0.2505, 0.09], ["Sb", "2a", 0, 0, 0.5092]], "relaxed_in": "r²SCAN", "before_relaxation": {"source": "a calculated one from the Alexandria database", "space_group": "Amm2", "cell": {"a": 10.521, "b": 6.334, "c": 11.467}, "sites": [["Ca", "2a", 0, 0, 0], ["Mg", "2b", 0.5, 0, 0.0003], ["Mg", "2b", 0.5, 0, 0.4982], ["Mg", "4c", 0.2422, 0, 0.3374], ["Mg", "4c", 0.2569, 0, 0.836], ["Mg", "4d", 0, 0.245, 0.75], ["Mg", "4e", 0.5, 0.2463, 0.2513], ["Mg", "8f", 0.2586, 0.249, 0.0903], ["Sb", "2a", 0, 0, 0.5097]]}}, "values": {"formation_energy_eV_per_atom": -0.058, "energy_above_hull_meV_per_atom": 109, "cohesive_energy_eV_per_atom": 1.84, "band_gap_eV": 0.0, "states_at_fermi_level_per_eV_per_atom": 0.38, "unenhanced_sommerfeld_coefficient_mJ_per_K2_per_mol_of_atoms": 0.9, "density_g_per_cm3": 2.22, "volume_Å3_per_atom": 23.51, "magnetic_order": "none", "formation_energy_with_spin_orbit_eV_per_atom": -0.058, "band_gap_with_spin_orbit_eV": 0.0, "states_at_fermi_level_with_spin_orbit_per_eV_per_atom": 0.38, "dimensions_of_bonding": 3, "is_polar": true, "nearest_neighbours_Å": {"Mg–Mg": 3.1, "Mg–Sb": 3.14, "Ca–Sb": 3.16}, "neighbours": {"Ca": "2 Sb at 3.16 Å and 10 Mg at 3.23 to 3.32 Å", "Mg1, Mg2 and Mg6": "12 Mg at 3.12 to 3.29 Å [anticuboctahedron]", "Mg3": "11 Mg at 3.16 to 3.27 Å and 1 Sb at 3.22 Å [anticuboctahedron]", "Mg4": "11 Mg at 3.14 to 3.29 Å and 1 Ca at 3.30 Å [anticuboctahedron]", "Mg5": "8 Mg at 3.10 to 3.28 Å, 2 Sb at 3.14 and 3.35 Å and 2 Ca at 3.23 and 3.26 Å [anticuboctahedron]", "Mg7": "10 Mg at 3.12 to 3.29 Å, 1 Sb at 3.28 Å and 1 Ca at 3.32 Å [anticuboctahedron]", "Sb": "10 Mg at 3.14 to 3.35 Å and 2 Ca at 3.16 Å [anticuboctahedron]"}, "lowest_mixture_of_other_formulas": [{"formula": "Mg", "share_of_atoms": 0.844}, {"formula": "Ca2MgSb2", "space_group": "Cmc2_1", "share_of_atoms": 0.156, "formation_energy_eV_per_atom": -1.071, "structure_is_from": "OQMD"}], "energy_above_that_mixture_meV_per_atom": 109}, "notes_on_the_results": {"notes": ["Learned potentials relaxed some other structures of this formula and put them higher, and DFT didn't calculate them, so one may still be lower. The nearest is in space group P-6m2, and is estimated to lie about 35 meV per atom higher.", "No moments survive from a start with parallel spins."]}, "run_times": {"relaxation_and_ground_state": ["The learned potential PET-MAD, first guess at the structure, which DFT may not use (16 atoms): 17 s on 4 vCPUs (AMD EPYC).", "r²SCAN single point, 2 runs (16 atoms): 25 s (108 k-points, light settings) and 68 s (24 k-points, spin-polarised) on 4 vCPUs (Intel Xeon).", "r²SCAN single point, 2 runs (16 atoms): 16 s (108 k-points, spin-polarised, light settings) and 20 s (648 k-points) on 16 vCPUs.", "r²SCAN relaxation (16 atoms, 108 k-points, 4 steps): 11 s on 16 vCPUs (AMD EPYC).", "r²SCAN single point with band energies (16 atoms, 120 k-points, bands at 134 k-points): 34 s on 16 vCPUs (Intel Xeon).", "r²SCAN single point with density of states (16 atoms, 75 k-points, 600-point k-mesh for the density of states): 25 s on 16 vCPUs (Intel Xeon).", "r²SCAN+SOC single point with density of states (16 atoms, 75 k-points, 600-point k-mesh for the density of states): 3.3 min on 16 vCPUs (Intel Xeon).", "Together these used 89 vCPU-minutes."]}}